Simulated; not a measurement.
{"formula": "TiWC", "space_group": "P2_1/c", "property": "relaxed structure and formation energy", "method": {"name": "r²SCAN", "program": "dft", "known_error": "On alloys and other crystals with few anions or none in our tests, it missed measured formation enthalpies by 0.05 eV per atom and volumes by 1.5% on average. Its competing phases and elements may have used any of our builds. Put on one zero, their energies agreed within 0.13 meV per atom in nine of ten, but about one magnetic run in fifty ended in another state."}, "notes": ["A learned potential took the relaxation's first steps, and DFT finished it. No distortion of lower symmetry was looked for, except any that an order of spins or orbitals brings, so the crystal may be unstable against one.", "The values with spin–orbit coupling rest on a further run, with no atom moved. All the others leave it out.", "The hull is built from a list of measured and predicted phases of these elements, in the same method. Most of those were relaxed by a learned potential and then loosely by DFT, which in a few left the potential's cell as it was.", "In our tests the cohesive energies of 22 transition metals missed by 0.4 eV per atom on average, and a compound carries its elements' errors in proportion.", "The states at the Fermi level are averaged over about 0.1 eV.", "The formation energy is relative to ω-Ti (lower in r²SCAN than its usual form), bcc W and graphite.", "Our list of phases has no other structure of this formula, so none was compared."], "values": {"formation_energy_eV_per_atom": -0.514, "energy_above_hull_meV_per_atom": 140, "cohesive_energy_eV_per_atom": 7.27, "band_gap_eV": 0.0, "states_at_fermi_level_per_eV_per_atom": 0.25, "unenhanced_sommerfeld_coefficient_mJ_per_K2_per_mol_of_atoms": 0.6, "density_g_per_cm3": 10.79, "volume_Å3_per_atom": 12.5, "magnetic_order": "none", "formation_energy_with_spin_orbit_eV_per_atom": -0.505, "band_gap_with_spin_orbit_eV": 0.0, "states_at_fermi_level_with_spin_orbit_per_eV_per_atom": 0.25, "dimensions_of_bonding": 3, "is_polar": false, "nearest_neighbours_Å": {"W–C": 2.1, "Ti–C": 2.11}, "neighbours": {"Ti": "3 C (1 at 2.11 and 2 at 2.14 Å), 4 Ti (1 at 2.88 and 3 at 3.02 Å) and 8 W at 2.92 to 3.03 Å", "W": "3 C (1 at 2.10 and 2 at 2.11 Å), 8 Ti at 2.92 to 3.03 Å and 4 W (2 at 2.93 and 2 at 3.03 Å)", "C": "3 W (1 at 2.10 and 2 at 2.11 Å) and 3 Ti (1 at 2.11 and 2 at 2.14 Å) [CW₃Ti₃ octahedron]"}, "lowest_mixture_of_other_formulas": [{"formula": "TiC", "space_group": "Fm-3m", "share_of_atoms": 0.667, "formation_energy_eV_per_atom": -0.98, "structure_is_from": "the Materials Project"}, {"formula": "W", "share_of_atoms": 0.333}], "energy_above_that_mixture_meV_per_atom": 140}, "structure": {"cell": {"a": 4.754, "b": 6.023, "c": 5.237, "beta": 90.5}, "sites": [["Ti", "4e", 0.2421, 0.1258, 0.0831], ["W", "4e", 0.2512, 0.6231, 0.0821], ["C", "4e", 0.4992, 0.1259, 0.7497]], "relaxed_in": "r²SCAN", "before_relaxation": {"source": "a calculated one from the Alexandria database", "space_group": "P2_1/c", "cell": {"a": 4.774, "b": 6.056, "c": 5.258, "beta": 90.45}, "sites": [["Ti", "4e", 0.2424, 0.126, 0.0837], ["W", "4e", 0.2509, 0.6227, 0.0819], ["C", "4e", 0.4991, 0.1258, 0.7501]]}}, "notes_on_the_results": {"notes": ["Through its 3 C, Ti shares edges with 1 Ti and 2 W, and corners with 4 Ti (Ti–C–Ti 90 to 180°) and 5 W. Through its 3 C, W shares edges with 2 Ti and 1 W, and corners with 5 Ti and 4 W (W–C–W 92 to 180°).", "No lower state came from starting with parallel spins.", "Its electrons could fill whole bands, but these overlap the next by at least 0.79 eV."]}, "run_times": {"relaxation_and_ground_state": ["The learned potential PET-MAD, first guess at the structure, which DFT may not use (12 atoms): 10 s on 4 vCPUs (AMD EPYC).", "r²SCAN single point, 2 runs (12 atoms): 20 s (224 k-points, light settings) and 24 s (60 k-points, spin-polarised) on 4 vCPUs (Intel Xeon).", "r²SCAN single point, 3 runs (12 atoms): from 7 s to 10 s (both of those: 224 k-points, spin-polarised, light settings) on 16 vCPUs, summing to 26 s.", "r²SCAN relaxation (12 atoms, 240 k-points, 6 steps): 12 s on 16 vCPUs (AMD EPYC).", "r²SCAN single point with band energies (12 atoms, 300 k-points, bands at 423 k-points): 15 s on 16 vCPUs (AMD EPYC).", "r²SCAN single point with density of states (12 atoms, 128 k-points, 1,024-point k-mesh for the density of states): 7 s on 16 vCPUs (Intel Xeon).", "r²SCAN+SOC single point with density of states (12 atoms, 128 k-points, 1,024-point k-mesh for the density of states): 29 s on 16 vCPUs (AMD EPYC).", "Together these used 27 vCPU-minutes."]}}